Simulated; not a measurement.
{"formula": "SrAuAl4", "space_group": "Cmcm", "property": "electric field gradients and quadrupole couplings", "method": {"name": "r²SCAN", "program": "dft", "known_error": "These runs use's own PAW data, which differ from the ground state's."}, "notes": ["The gradients are for atoms at rest. Vzz is the tensor's principal value of largest size. A coupling is the size of eQVzz/h, for the isotope's tabulated quadrupole moment Q (Stone, IAEA, INDC(NDS)-0833, 2021). A site's number counts its element's sites in the structure's order.", "Spin–orbit coupling is left out, which can move the gradients at and beside Au. In our tests it moved some heavy elements' by next to nothing, and Bi's in Bi₂Se₃ by over half."], "caution": "Some of these results are doubtful; see the notes after them.", "values": {"sites": {"Sr": {"Vzz_1e21_V_per_m2": 4.55, "asymmetry": 0.1, "isotope": "87Sr", "quadrupole_coupling_size_MHz": 33.5, "highest_NQR_line_MHz": 5.58}, "Au": {"Vzz_1e21_V_per_m2": -3.74, "asymmetry": 0.63, "Vzz_axis": "along a", "isotope": "197Au", "quadrupole_coupling_size_MHz": 49.5, "highest_NQR_line_MHz": 26.3}, "Al1": {"Vzz_1e21_V_per_m2": -1.82, "asymmetry": 0.69, "isotope": "27Al", "quadrupole_coupling_size_MHz": 6.46, "highest_NQR_line_MHz": 1.8}, "Al2": {"Vzz_1e21_V_per_m2": -2.78, "asymmetry": 0.05, "isotope": "27Al", "quadrupole_coupling_size_MHz": 9.86, "highest_NQR_line_MHz": 2.96}, "Al3": {"Vzz_1e21_V_per_m2": -1.69, "asymmetry": 0.57, "isotope": "27Al", "quadrupole_coupling_size_MHz": 6.0, "highest_NQR_line_MHz": 1.71}}}, "structure": {"cell": {"a": 4.337, "b": 16.07, "c": 6.975}, "sites": [["Sr", "4c", 0, 0.3793, 0.25], ["Au", "4c", 0, 0.7245, 0.25], ["Al", "4a", 0, 0, 0], ["Al", "4c", 0, 0.5682, 0.25], ["Al", "8f", 0, 0.1806, 0.0557]], "relaxed_in": "r²SCAN", "starting_structure": "a calculated one from the Alexandria database"}, "ground_state": {"method": "r²SCAN", "program": "dft", "energy_above_hull_meV_per_atom": 99, "magnetic_order": "none"}, "notes_on_the_results": {"notes": ["At Au, a coarser mesh of k-points changes the gradient by 18%.", "By Löwdin's projections in the DFT code, Au's d orbitals hold 9.50 electrons, and dxy + dx²−y² − (dxz + dyz)/2 − dz² is 0.00, with z along the axis of Vzz. These counts move charge from anions to cations, so they compare only between sites with like neighbours, and to about 0.03 electron. A positive imbalance makes Vzz more positive, but uneven p orbitals, which aren't counted, often outweigh it.", "The gradient at Au is less sure than the known error says. Those of linear gold(I) were 11 to 38% too small, and those of square-planar gold(III) up to 1.9 mm/s off, most of all where the measured one is near zero.", "At Sr, Al1, Al2 and Al3, a coarser mesh of k-points may change the gradient by up to a quarter, or by 0.04 × 10²¹ V/m² where it is small."]}, "run_times": {"this_property": ["r²SCAN single point with electric field gradients (12 atoms, 756 k-points): 60 s on 4 vCPUs (Intel Xeon).", "r²SCAN single point with electric field gradients on a coarser k-mesh as a check (12 atoms, 360 k-points): 47 s on 4 vCPUs (Intel Xeon).", "r²SCAN single point (12 atoms, 360 k-points): 26 s on 4 vCPUs (AMD EPYC).", "Together these used 8.9 vCPU-minutes."]}}